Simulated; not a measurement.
{"property": "local vibrational modes of a defect", "host": "bulk 2H-MoS₂", "formula": "MoS2", "defect": "C on a site of S paired with Cl on a site of S", "symbol": "C_S–Cl_S", "charge": "0", "space_group_of_the_host": "P6_3/mmc", "series": ["Local modes of C on a site of S paired with another defect, in bulk 2H-MoS₂", "Local modes of C_S–Cl_S in bulk 2H-MoS₂, by charge", "Local modes of C_S–Cl_S(0) across hosts"], "method": "Every value is calculated by DFT, and not measured, in the plane-wave PAW program VASP 6.6.1, and is in the meta-GGA r²SCAN unless it's under another method's name. The cell has 72 sites, on the measured lattice (Physical Review B 65, 0921051, 2002), with one mean-value k-point, a cutoff of 500 eV and the PAW files C_GW_new, Cl_GW, Mo_sv_GW and S_GW. Each run began with a rough one in PBEsol. The form and spin that it starts from were the lowest at this charge in HSE06, in a search of many sites, shapes and spins in our DFT code, on an earlier build, in which this charge is stable for some Fermi levels. That leaves out states whose carrier spreads into the host's bands. Such a search misses a lower form in about 4% of cases. r²SCAN relaxed that start, and moved the light atom (C#1) by ±0.02 Å along three axes. The other force constants began as the perfect supercell's in r²SCAN, with guessed springs for new bonds. Those that a local mode needs were then calculated, by further moves along it, until at least 95% of it lay along calculated moves. That analysis is by our own code. To compare methods, the screened hybrid HSE06 and the GGAs PBEsol and RPBE were each set to relax the defect in that cell, and to move it there along the highest of those modes, up to three (only the highest of a degenerate set), allowing for a small change in their shape. All keep that one lattice. Each method's own would change its values. There is no dispersion term, spin–orbit coupling, temperature or zero-point expansion of the lattice.", "lab_check": "For modes of heavier atoms, r²SCAN passed a check against 45 measured lines in semiconductors, with none in an oxide. It found no mode for one. Its harmonic values of the rest were 2.0% off on average and 9% at worst, and its changes between defects in one host were 8% off, with the right sign in 269 of the 270 that were over 3%. HSE06 was about 2% off, and PBEsol and RPBE 3 to 4% too low. Over both H and heavier atoms, 45 isotope shifts were 4.6% off. Most of the measured lines were read in abstracts, reviews and tables, and no mode in a gap of the host's bands was among them.", "known_error": "In 95 defects in oxides, nitrides and other crystals with wide gaps, a cell of about twice this size changed local modes by 0.5% on average and 2.6% at most, but for one that relaxed otherwise. A 2×2×2 k-mesh changed those of about 120 defects by 0.2% on average and 3% at most. Harder PAW files at 950 eV changed 115 defects' modes by 0.5% on average and 7% at most. Moving every atom changed three defects' by at most 0.2%. A mode near a band's edge can count as local in one cell and not in another, and one can be missed if it's weakly localised, above all in a gap, or if it lies mostly on a displaced neighbour. Under 1,000 cm⁻¹ HSE06's values, which come from its forces, are now and then rough. ", "definitions": "A local mode here lies outside the perfect crystal's phonon bands (over 1% above their top, or in a gap and 2.5% clear of them), and has at least 30% of its kinetic energy on the light atoms and their neighbours. The defect's other atoms may have modes of their own, which are given apart, and only where they were calculated and lie over 2% above the bands. The point group is that of the atoms within about 3 Å of the defect, to 0.05 Å. Modes that it makes degenerate are given as one, at their mean, since the cell's shape and its k-points can split them, and can lower the point group too. Wavenumbers are harmonic unless they're called anharmonic, and are for each element's commonest isotope. Whether a mode shows in infrared absorption or Raman scattering isn't calculated. A light atom's force constants and own wavenumbers are with every other atom held, along its three principal axes, and aren't lines of a spectrum. Its quartiles are those of the wavenumbers among which its kinetic energy along that axis is shared once all atoms move. Inside the host's bands these are rough, since they rest mostly on the perfect crystal's force constants, and are no sharp lines. A small v is a vacancy.", "structure_in_r²SCAN": {"shape": "One Cl lies on a 3-fold site of S, with 3 Mo at 2.52 to 2.53 Å, 1 C at 2.75 Å and 6 S at 3.20 Å. One C lies 0.62 Å from a 3-fold site of S, with 3 Mo at 2.02 Å. Those two atoms are 2.75 Å apart.", "point_group": "C3v", "atoms_Å": {"C#1": "0.000 0.000 0.000", "Mo#2": "1.539 0.889 -0.951", "Mo#3": "-1.541 0.889 -0.951", "Mo#4": "-0.001 -1.777 -0.956", "Cl#5": "0.000 0.000 -2.747"}, "largest_force_left_eV/Å": 0.003}, "electrons_in_r²SCAN": {"net_spin_μB": 1, "moments_in_the_atoms'_spheres_μB": {"C#1": 0.23}, "least_gap_within_one_spin_at_the_k_point_eV": 0.81, "energies_of_other_net_spins_above_it_unrelaxed_eV": {"3 μB": 1.49}}, "top_of_the_host's_phonon_bands_in_r²SCAN": "476 cm⁻¹, from the force constants of a perfect cell of 120 sites. Those lack the long-range field of the longest longitudinal optical waves, which may lie higher, or in a gap. Without that field a gap among the optical bands can also close, and a mode in it then isn't listed.", "local_modes": [{"r²SCAN_wavenumber_cm⁻¹": 611, "degeneracy": 2, "split_in_this_cell_into_cm⁻¹": [614, 607], "lies": "28% above the host's phonon bands", "shares_of_its_kinetic_energy": {"C#1": 0.93}, "isotopes_in_r²SCAN": [{"change": "¹³C in place of ¹²C at C#1", "wavenumber_cm⁻¹": 588, "shift_cm⁻¹": -22.4}], "by_method_cm⁻¹": {"r²SCAN": 614, "HSE06": 611, "PBEsol": 614, "RPBE": 606}, "methods'_range_as_%_of_their_mean": 1.4}, {"r²SCAN_wavenumber_cm⁻¹": 594, "degeneracy": 1, "lies": "25% above the host's phonon bands", "shares_of_its_kinetic_energy": {"C#1": 0.9, "Cl#5": 0.03, "Mo#3": 0.02, "Mo#2": 0.02, "Mo#4": 0.02}, "moves_for_a_longest_of_1": {"C#1": "0.02 -0.02 1.00", "Mo#2": "0.03 0.02 -0.04", "Mo#3": "-0.03 0.02 -0.04", "Mo#4": "0.00 -0.04 -0.04", "Cl#5": "0.00 0.00 -0.11"}, "changes_of_bonds_with_those_moves": {"C#1–Mo#2": 0.52, "C#1–Mo#3": 0.55, "C#1–Mo#4": 0.5}, "direction_of_C#1's_move": "2° from the c axis", "isotopes_in_r²SCAN": [{"change": "¹³C in place of ¹²C at C#1", "wavenumber_cm⁻¹": 573, "shift_cm⁻¹": -20.8}], "by_method_cm⁻¹": {"r²SCAN": 594, "HSE06": 601, "PBEsol": 599, "RPBE": 588}, "methods'_range_as_%_of_their_mean": 2.1}], "light_atoms_in_r²SCAN": [{"atom": "C#1", "neighbours_Å": {"Mo#2": 2.016, "Mo#3": 2.017, "Mo#4": 2.018}, "principal_axes": [{"axis": "-1.00 -0.10 0.01", "force_constant_eV/Å²": 15.7, "own_wavenumber_cm⁻¹": 596, "quartiles_cm⁻¹": [610, 610, 610]}, {"axis": "-0.10 1.00 0.02", "force_constant_eV/Å²": 15.3, "own_wavenumber_cm⁻¹": 590, "quartiles_cm⁻¹": [610, 610, 610]}, {"axis": "0.01 -0.02 1.00", "force_constant_eV/Å²": 14.2, "own_wavenumber_cm⁻¹": 568, "quartiles_cm⁻¹": [590, 590, 590]}]}], "bonds_by_method_Å": {"mean from C#1 to Mo#2, Mo#3 and Mo#4": {"r²SCAN": 2.017, "HSE06": 2.015, "PBEsol": 2.012, "RPBE": 2.022}}, "host_crystal": {"primitive_cell_Å": ["3.1690 0.0000 0.0000", "-1.5845 2.7444 0.0000", "0.0000 0.0000 12.3240"], "supercell_matrices": {"72 sites": [[2, 4, 0], [2, -2, 0], [-1, 0, -1]]}}, "run_times": ["r²SCAN relaxation, force constants and local modes, in VASP, in the small cell (72 atoms): 9,527 s on 16 vCPUs (Intel Xeon).", "HSE06 relaxation and displacements, in VASP, in the small cell (72 atoms): 7,453 s on 32 vCPUs (AMD EPYC).", "PBEsol relaxation and displacements, in VASP, in the small cell (72 atoms): 846 s on 16 vCPUs (Intel Xeon).", "RPBE relaxation and displacements, in VASP, in the small cell (72 atoms): 942 s on 16 vCPUs (AMD EPYC).", "r²SCAN single point at another spin, in VASP, in the small cell (72 atoms): 322 s on 16 vCPUs (AMD EPYC)."]}